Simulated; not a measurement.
{"formula": "CeMnAsO", "space_group": "P4/nmm", "property": "a calculation that gave no result", "of": {"calculation": "small strains"}, "method": {"name": "small strains, for the crystal as relaxed in r²SCAN", "program": "The DFT code for the ground state"}, "notes": ["The remaining notes are on the crystal's structure and ground state.", "r²SCAN leaves the 4f electron of trivalent Ce at the Fermi level, which can make an insulator a metal. A partly filled 4f shell has several states in r²SCAN, and a calculation can end in one that is up to 0.1 eV per atom above the lowest.", "Beside the open 4f shell of trivalent Ce, Eu or Yb, the gap in r²SCAN usually opens at the 4f levels, and was 4 to 8 times too narrow in our tests on five oxides.", "r²SCAN can choose the wrong magnetic order, or give one to a crystal that really has none."], "caution": "The crystal's structure or ground state is in some doubt; see the notes after the results.", "structure": {"origin_choice": 2, "cell": {"a": 4.082, "c": 8.903}, "sites": [["Ce", "2c", 0.25, 0.25, 0.3672], ["Mn", "2a", 0.75, 0.25, 0], ["As", "2c", 0.25, 0.25, 0.8307], ["O", "2b", 0.75, 0.25, 0.5]], "relaxed_in": "r²SCAN", "starting_structure": "a calculated one from the Materials Project"}, "ground_state": {"method": "r²SCAN", "program": "dft", "energy_above_hull_meV_per_atom": 0, "magnetic_order": "antiferromagnetic"}, "notes_on_the_results": {"notes": ["A strained cell's electrons did not reach self-consistency.", "The remaining notes are on the crystal's structure and ground state.", "In its magnetic order, a distortion shifts atoms by up to 0.02 Å, which is averaged out in the structure that is given."]}, "run_times": {"this_calculation": ["r²SCAN relaxation in a fixed cell for the elastic constants, 3 runs (8 atoms, 2,312 k-points, spin-polarised): from 35 min (7 steps) to 51 min (6 steps) on 16 vCPUs (AMD EPYC), summing to 2.1 h.", "r²SCAN relaxation in a fixed cell for the elastic constants, with its SCF unconverged, 4 runs (8 atoms, 2,312 k-points, spin-polarised): 18 to 33 min each on 16 vCPUs (AMD EPYC), summing to 1.7 h.", "Together these used 60 vCPU-hours."]}}